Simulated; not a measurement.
{"formula": "Ba3YScS6", "space_group": "R-3c", "property": "surface energy and band edges", "of": {"face": "(0 1 -1 2)", "termination": "half a plane of BaY, with S at 0.66 Å beneath it as cut"}, "method": {"name": "r²SCAN+rVV10 on a slab, with HSE06 for the band edges that are marked so", "program": "dft", "known_error": "In our tests on ten faces, ionisation energies were on average 0.4 eV off in HSE06 and 0.8 in r²SCAN, and up to 1.1 and 1.7 too low (MgO), and seven faces' affinities 0.3 and 0.4 eV off on average, and up to 0.9 and 1.2; the surface energy is untested."}, "notes": ["The band edges are the crystal's own, and leave out the face's states in the gap.", "The cut leaves half of one plane on each side, and a face that ends in a whole plane can have very different values.", "The cut breaks 11.9 Ba–S (3.15 to 3.32 Å) and 6.0 Y–S (2.76 Å) bonds per nm², for the two new faces together.", "The slab is bare and stoichiometric. A learned potential (PET-OMat) chose its cut and starting positions, from which r²SCAN+rVV10 relaxed it, with its middle held. A reconstruction may have been missed.", "The remaining notes are on the crystal's structure and ground state.", "The gap in r²SCAN+rVV10 is typically 20 to 30% too narrow, by our tests."], "caution": "Some of these results are doubtful; see the notes after them.", "structure": {"cell": {"a": 12.074, "c": 13.773}, "sites": [["Ba", "18e", 0.377, 0, 0.25], ["Y", "6a", 0, 0, 0.25], ["Sc", "6b", 0, 0, 0], ["S", "36f", 0.0244, 0.1798, 0.3847]], "relaxed_in": "r²SCAN+rVV10", "starting_structure": "a guess, made by putting other elements into another crystal's structure, and relaxing or resizing it with learned potentials", "slab": {"atoms": 66, "thickness_A": 17.3, "surface_cell": {"a": 8.35, "b": 12.07, "gamma": 90.0}}}, "values": {"surface_energy_J_per_m2": 1.11, "ionisation_energy_eV": 3.74, "electron_affinity_eV": 1.36, "ionisation_energy_hse06_eV": 4.03, "electron_affinity_hse06_eV": 0.99, "gap_at_face_eV": 1.87, "filled_surface_states_above_valence_top_eV": 0.11, "empty_surface_states_below_conduction_bottom_eV": 0.39, "tensile_surface_stress_averaged_over_directions_N_per_m": 0.0, "outer_atoms_move_out_from_slab_middle_A": {"Ba": -0.25, "Y": -0.31}}, "ground_state": {"method": "r²SCAN+rVV10", "program": "dft", "energy_above_hull_meV_per_atom": 0, "magnetic_order": "none"}, "notes_on_the_results": {"notes": ["Another cut of this face, which the learned potential puts about as low or lower, wasn't calculated to the end or failed a check."]}, "run_times": {"this_property": ["The learned potential PET-OMat, first guess at the structure, which DFT may not use (22 atoms): 9 s on 4 vCPUs (AMD EPYC).", "The learned potential PET-OMat, screening and relaxations of candidate slabs, 6 runs: from 53 s (at most 128 atoms, 1 face) to 3.6 min (at most 128 atoms, 12 faces) on 16 vCPUs, summing to 15 min.", "r²SCAN+rVV10 relaxation in a fixed cell, 6 runs (4 k-points, cell with vacuum): from 21 s (44 atoms, 4 steps) to 1.7 min (110 atoms, 6 steps) on 16 vCPUs (AMD EPYC), summing to 4.6 min.", "r²SCAN+rVV10 single point, 22 runs: from 11 s (44 atoms, 2 k-points, cell with vacuum) to 6.5 min (110 atoms, 25 k-points, cell with vacuum) on 16 vCPUs (AMD EPYC), summing to 31 min.", "r²SCAN+rVV10 single point, 5 runs (22 atoms): from 19 s (3×3×3 k-mesh) to 32 s (32 k-points) on 4 vCPUs, summing to 2.0 min.", "r²SCAN+rVV10 single point with band energies, 3 runs (cell with vacuum): from 65 s (66 atoms, 6 k-points, bands at 17 k-points) to 2.7 min (110 atoms, 4 k-points, bands at 14 k-points) on 16 vCPUs (AMD EPYC), summing to 5.2 min.", "r²SCAN+rVV10 single point with band energies (22 atoms, 3×3×3 k-mesh, bands at 1 k-point): 19 s on 4 vCPUs (AMD EPYC).", "HSE06 single point with band energies (22 atoms, 3×3×3 k-mesh, bands at 3 k-points): 40 s on 16 vCPUs (AMD EPYC).", "HSE06 single point, 3 runs (cell with vacuum): from 50 s (44 atoms, 2 k-points) to 2.2 min (66 atoms, 2 k-points) on 16 vCPUs (AMD EPYC), summing to 4.3 min.", "Together these used 16 vCPU-hours.", "These runs were for 8 cuts of its faces together."]}}